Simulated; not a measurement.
{"formula": "LiSi2N3", "space_group": "Cmc2_1", "property": "large polarons", "method": {"name": "r²SCAN, by Fröhlich's model and Feynman's solution of it, from the band masses, the Born charges and the vibrations at Γ", "program": "dft", "known_error": "In our tests on six simple semiconductors and halides, the electrons' coupling lay within 20% of the value that follows from measurements in five (listed by Devreese, arXiv:cond-mat/0004497) and was half of it in CuCl (whose measured phonon we took from memory), and holes, edges of d or f bands and compounds of Pb, Bi or Po weren't tested."}, "notes": ["Masses are in electron masses, at the polar phonons' energy from each band edge, and α is the Fröhlich coupling. The model leaves out short-range forces, which can trap a carrier whatever its α.", "Here k is in the reciprocal vectors of the cell that is given.", "The remaining notes are on the crystal's structure and ground state.", "The gap in r²SCAN is typically 20 to 30% too narrow, by our tests."], "caution": "Some of these results are doubtful; see the notes after them.", "values": {"electron_frohlich_coupling": 1.36, "electron_polaron_binding_meV": 152, "electron_polaron_mass_m_e": 1.1, "hole_frohlich_coupling": 2.63, "hole_polaron_binding_meV": 298, "hole_polaron_mass_m_e": 5.4, "mean_longitudinal_polar_phonon_meV": 109}, "structure": {"cell": {"a": 9.206, "b": 5.286, "c": 4.778}, "sites": [["Li", "4a", 0, 0.159, 0], ["Si", "8b", 0.1658, 0.3366, 0.4875], ["N", "4a", 0, 0.2255, 0.5666], ["N", "8b", 0.1981, 0.3606, 0.126]], "relaxed_in": "r²SCAN", "starting_structure": "a calculated one from the Materials Project"}, "ground_state": {"method": "r²SCAN", "program": "dft", "energy_above_hull_meV_per_atom": 0, "magnetic_order": "none"}, "notes_on_the_results": {"notes": ["ε∞ is 4.02 and ε₀ is 8.44, and 1/ε∞ − 1/ε₀, as a mean over directions, is 0.130. The longitudinal polar modes that screen most lie between 59 and 148 meV.", "Electrons, at Γ: the conductivity mass is 0.79, and α uses ⟨√m⟩² = 0.87. Summed over the polar modes, α is 1.36, and with a mean phonon of 110 meV the length √(ħ/2mω) is 6.3 Å. The polaron is bound by 152 meV, and its mass is 1.1. With the band's anisotropy, the coupling is taken to add to the polaron's mass as α = 1.61 would in a round band. By direction and band, the masses run from about 0.40 to 1.6 or more, so one mass stands for them only roughly. Another valley at a point near k = (0.97, 0.33, 0.28), 0.14 eV further from the gap, is left out.", "Holes, at a point near k = (0.11, 0, 0.43): the conductivity mass is 3.0, and α uses ⟨√m⟩² = 3.2. Summed over the polar modes, α is 2.63, and with a mean phonon of 109 meV the length √(ħ/2mω) is 3.3 Å. The polaron is bound by 298 meV, and its mass is 5.4. By direction and band, the masses run from about 1.9 to 6.0 or more, so one mass stands for them only roughly. So heavy a carrier, with so short a length, may really be a small polaron, which this model doesn't describe."]}, "run_times": {"this_property": ["r²SCAN DFPT Γ-point phonons, permittivity and Born charges with their ground state (12 atoms, 96 k-points, further k-points of its own for the field's response): 46 s on 4 vCPUs (Intel Xeon 6975P-C).", "r²SCAN single point with band energies, 5 runs (12 atoms, 96 k-points): from 6 s (bands at 1 k-point) to 13 s (bands at 56 k-points) on 4 vCPUs (AMD EPYC), summing to 45 s.", "r²SCAN single point with band energies (12 atoms, 96 k-points, bands at 197 k-points): 8 s on 16 vCPUs (AMD EPYC).", "Together these used 8.2 vCPU-minutes."]}}